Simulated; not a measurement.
{"formula": "Bi3InMo2O12", "space_group": "C2/c", "property": "point defect", "of": {"defect": "Mo on In's site"}, "method": {"name": "r²SCAN supercell at one k-point, searched from several starting structures in PBEsol, relaxed in VASP, given its energies by single points in our DFT code, corrected for its size, and set against HSE06's band edges", "program": "VASP 6.6.1 for the supercells' structures, with our DFT code for their energies, our DFT code for the band edges and the permittivity, and pydefect 0.10.1 for the correction", "known_error": "This sort of defect wasn't checked systematically, but donors' levels deeper than 0.1 eV were 0.4 eV from measured ones on average, and anion vacancies' 0.6 eV; formation energies were 0.5 eV off for Schottky and Frenkel pairs, nearly all in halides, and a like calculation of neutral oxygen vacancies was 0.8 eV off. All those tests but the oxygen vacancies' had VASP's energies for the supercells, and not our DFT code's. The cells weren't relaxed again in our DFT code, which would usually change the energies only slightly. A capture's relaxation and emission peak are more sensitive to that."}, "notes": ["Charges from +3 to −1 were calculated, in a supercell of 72 atoms whose images lie 10.6 Å apart. There, at one mean-value k-point, away from Γ, VASP relaxed 21 defect structures with PBEsol, and then, with r²SCAN, the best at each charge that the defect held. A relaxation stops, often at its first step in the second functional, once it is predicted to gain under 4 meV more in the first or 8 meV in the second, and that gain is counted. One that runs out of steps may have up to 50 meV left. The size correction (after Kumagai and Oba) uses a static permittivity of 21 to 27 by axis.", "Where Mo has a partly filled d or f shell, its levels are less sure, since r²SCAN misplaces such a shell.", "The remaining notes are on the crystal's structure and ground state.", "With spin–orbit coupling a gap in r²SCAN is usually too narrow, so it needn't be nearer the real one than the gap without."], "caution": "Some of these results are doubtful; see the notes after them.", "structure": {"cell": {"a": 17.058, "b": 11.62, "c": 5.37, "beta": 104.87}, "sites": [["Bi", "4e", 0, 0.1601, 0.25], ["Bi", "8f", 0.1563, 0.3822, 0.4352], ["In", "4e", 0, 0.5937, 0.25], ["Mo", "8f", 0.1683, 0.1276, 0.9274], ["O", "8f", 0.0516, 0.2921, 0.5255], ["O", "8f", 0.0854, 0.477, 0.0869], ["O", "8f", 0.0957, 0.0428, 0.7197], ["O", "8f", 0.1159, 0.2146, 0.118], ["O", "8f", 0.2163, 0.2126, 0.7381], ["O", "8f", 0.2466, 0.045, 0.1326]], "relaxed_in": "r²SCAN", "starting_structure": "a guess, made by putting other elements into another crystal's structure, and relaxing or resizing it with learned potentials"}, "values": {"host_band_gap_eV": 3.96, "stable_charges": [3, 2, 1, 0], "transition_levels": [{"charges": "+3/+2", "above_valence_band_eV": 2.41, "below_conduction_band_eV": 1.55}, {"charges": "+2/+1", "above_valence_band_eV": 2.57, "below_conduction_band_eV": 1.38}, {"charges": "+1/0", "above_valence_band_eV": 3.1, "below_conduction_band_eV": 0.86}], "formation_energy_with_fermi_level_at_valence_band_top_eV": {"+3": -6.8, "+2": -4.39, "+1": -1.82, "0": 1.27}, "formation_energy_with_fermi_level_in_mid_gap_eV": -0.87, "growth_for_these_energies": {"favours_the_defect": "most", "chemical_potentials_from_elements_at_0_K_eV": {"Mo": -1.64, "In": -1.39}, "in_equilibrium_with": ["solid Bi₂MoO₆ from the Materials Project", "solid MoO₂ from the Materials Project"]}, "opposite_growth": {"chemical_potentials_from_elements_at_0_K_eV": {"Mo": -5.88, "In": -2.98}, "in_equilibrium_with": ["O₂ gas at 1000 K and 1 bar", "solid In₂O₃ from the Materials Project", "solid Bi₁₀Mo₃O₂₄ from the Materials Project"], "adds_to_formation_energy_eV": 2.65}, "unpaired_electrons": {"+3": 0, "+2": 1, "+1": 2, "0": 3}, "capture_of_a_carrier": {"charge_before": 2, "captures": "hole", "zero_phonon_line_eV": 2.41, "relaxation_energy_eV": 1.11, "mean_phonon_energy_meV": 58, "huang_rhys_factor": null, "classical_barrier_to_nonradiative_capture_eV": 0.38, "emission_peak_if_radiative_eV": 1.3, "emission_width_at_300_K_eV": 0.67}}, "ground_state": {"method": "r²SCAN", "program": "our DFT code", "energy_above_hull_meV_per_atom": 0, "magnetic_order": "none"}, "notes_on_the_results": {"notes": ["Aligned by the mean electrostatic potential, HSE06's valence-band top lies 0.49 eV below r²SCAN's, and its conduction-band bottom 0.29 eV above r²SCAN's, whose gap is 3.18 eV with the supercell's settings. These values leave out spin–orbit coupling, which narrows the ground state's gap by 0.15 eV. Unless it is said below, a deep level stays put while those edges move, so its depth changes by that edge's shift.", "The formation energies and levels are from single points in our DFT code with r²SCAN, at the same k-point, on the structures that VASP relaxed: the perfect cell's and the defect's at charges of +3, +2, +1 and 0. The elements' energies are our DFT code's too, as the chemical potentials are. The structures, the spins, the orbitals that decide which states count and the relaxation that follows a capture are VASP's. So are r²SCAN's own gap and band edges above, and the energy by which the perfect crystal traps a carrier, which therefore compares only roughly with the energies here.", "At a charge of +3, it has 6 O at 1.77 to 2.36 Å, where In had 6 O at 2.13 to 2.32 Å. At a charge of +2, with one unpaired electron and 84% of the atoms' spin on one Mo, it has 6 O at 1.91 to 2.25 Å, where In had 6 O at 2.13 to 2.32 Å. At a charge of +1, with two unpaired electrons and 87% of the atoms' spin on one Mo, it has 6 O at 2.00 to 2.21 Å, where In had 6 O at 2.13 to 2.32 Å. At a charge of 0, with three unpaired electrons and 89% of the atoms' spin on one Mo, it has 6 O at 2.12 to 2.19 Å, where In had 6 O at 2.13 to 2.32 Å.", "At a charge of +2 the defect can capture a hole from the valence-band top, which frees 2.41 eV. The atoms then move, by 6.8 amu^½ Å in mass-weighted distance, and give 1.11 eV to phonons, so the emission peaks at 1.30 eV. Of that relaxation, 0.48 eV is the correction for the cell's size, mostly for the ions' polarisation beyond it. The motion and its forces are only those within the cell. By the forces that set off that motion, the phonons' mean energy is 58 meV, and so the Huang–Rhys factor is 19. That makes the band 0.60 eV wide at half its height in the cold, and 0.67 eV at 300 K. The two states' parabolas cross 0.38 eV up, which is the classical barrier to capture without light. Any error in HSE06's gap passes into these energies. Stiff modes rule the phonons' mean energy, and far softer ones the atoms' motion, so that Huang–Rhys factor can't be trusted. This isn't the light of a transition within Mo's own d or f shells, which wasn't calculated. The hole is taken from its band's edge, though by this method it first traps itself in this crystal, by 0.35 eV, which would lower the zero-phonon line by as much. In our tests in GaN, this method's emission peaks were 0.15 to 0.9 eV too low.", "O₂ is taken as no richer than at 1000 K and 1 bar, and all else is at 0 K. With the Fermi level less than 2.27 eV above the valence-band top its energy is below zero, so it would form until it had pushed the Fermi level back.", "The charge +2 is stable by only 0.08 eV, which is within this method's error, so it may not be stable at all. Each charge's spin was chosen at a k-point that splits degenerate levels, and in PBEsol unless another came close there, so a higher one may be the true one. Only the nearest neighbours are listed, so longer bonds may be left out. In such a compound of Bi and Mo, HSE06's gap may be too wide as well as too narrow, and the levels' depths err with it. The edges' error also passes into the formation energies of charged states, and of those with a shallow or localised carrier.", "The remaining notes are on the crystal's structure and ground state.", "The ground state's band edges weren't searched for again with spin–orbit coupling, so its gap with that may be too wide.", "Without spin–orbit coupling, a wide gap in r²SCAN of an oxide of Bi is typically within about 10% of the measured edge of absorption."]}, "run_times": {"this_property": ["Our DFT code, r²SCAN single point (36 atoms, 24 k-points): 15 s on 4 vCPUs (AMD EPYC).", "Our DFT code, r²SCAN single point (36 atoms, 105 k-points): 13 s on 16 vCPUs (AMD EPYC).", "Our DFT code, HSE06 single point with band energies (36 atoms, 12 k-points, bands at 4 k-points): 4.5 min on 16 vCPUs (Intel Xeon).", "Our DFT code, r²SCAN single point with band energies (36 atoms, 45 k-points, bands at 4 k-points): 21 s on 16 vCPUs (Intel Xeon).", "Our DFT code, r²SCAN DFPT Γ-point phonons, permittivity and Born charges with their ground state (36 atoms, 24 k-points, further k-points of its own for the field's response): 4.0 min on 16 vCPUs (Intel Xeon).", "pydefect, finite-size charge corrections, 23 runs: 2 to 4 s each on 4 vCPUs, summing to 54 s.", "Our DFT code, r²SCAN single point, 5 runs (72 atoms, 1 k-point): from 32 s to 2.2 min (spin-polarised, charged cell) on 4 vCPUs (Intel Xeon), summing to 6.6 min.", "Its runs, timed or not, include those on the perfect crystal, and any on an element, but not those behind its hull of competing phases."]}}